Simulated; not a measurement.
{"formula": "Ti3GaN", "space_group": "P4/mbm", "property": "orbital make-up of the electronic states", "method": {"name": "r²SCAN, with Löwdin's projections of the states", "program": "our DFT code", "known_error": "In our tests on 61 crystals, our DFT code and VASP agreed within 0.05 eV on a centre and 1 point on a share nine times in ten, but another choice of orbitals often changes a share by 10 to 60% of itself, and typically moves a centre by 0.1 eV, or by 0.3 for an early metal's d and 0.7 for a metal's p."}, "notes": ["Our DFT code projects the states on free atoms' orbitals, made orthogonal by Löwdin's method, and our own script averages over energy, so counts and shares are approximate.", "A shell's centre is the mean energy of the middle 80% of its filled states, over all its element's atoms, and its marks are the means around their 10% and 90% points. Its count includes its share of the bonds, so a formally empty shell has one too.", "What a shell has below the lowest energy that is counted, as in the 2s bands of N, O and F, is left out, so its count can be short.", "Energies are from the Fermi level, and states are counted down to −12 eV, or −17 for Ga 4s. A shell may have gaps between its marks, so its centre is a mean and needn't be a level. Weight in a distant band can pull a mark far out, and the centre too.", "Densities of states are of both spins, and are converged to about 5%, except beside narrow peaks and in dips. Those at the Fermi level are averaged over about 0.1 eV, so beside a steep edge they take in its tail.", "The rest of the states lies in shells that aren't named, such as most elements' outer s, or in no orbital, as between the atoms. Most metals' empty p shells aren't projected on, so their neighbours' counts and shares take in part of that weight."], "caution": "The crystal's structure or ground state is in some doubt; see the notes after the results.", "values": {"filled_shells": {"Ti 3d": {"electrons_per_atom": 2.8, "centre_eV": -2.12, "lower_mark_eV": -6.0, "upper_mark_eV": -0.3}, "Ga 4s": {"electrons_per_atom": 1.2, "centre_eV": -7.26, "lower_mark_eV": -8.2, "upper_mark_eV": -5.2}, "Ga 4p": {"electrons_per_atom": 2.7, "centre_eV": -2.65, "lower_mark_eV": -4.8, "upper_mark_eV": -1.7}, "N 2p": {"electrons_per_atom": 4.2, "centre_eV": -5.48, "lower_mark_eV": -6.7, "upper_mark_eV": -4.2}}, "states_at_the_fermi_level_per_eV_per_atom": 0.58, "mean_states_per_eV_per_atom_in_ranges_from_the_fermi_level": {"−1.5 to 0 eV": 0.53, "−0.3 to 0 eV": 0.55, "0 to 0.3 eV": 0.83, "0 to 1.5 eV": 0.87}, "shares_at_the_fermi_level_percent": {"Ti 3d": 88, "Ga 4p": 5, "N 2p": 2, "Ga 4s": 1, "the rest": 5}, "states_at_the_fermi_level_per_eV_per_atom_of_its_element": {"Ti 3d": 0.85, "Ga 4s": 0.015, "Ga 4p": 0.14, "N 2p": 0.055}}, "structure": {"cell": {"a": 5.655, "c": 4.273}, "sites": [["Ti", "2a", 0, 0, 0], ["Ti", "4h", 0.2043, 0.7043, 0.5], ["Ga", "2d", 0, 0.5, 0], ["N", "2b", 0, 0, 0.5]], "relaxed_in": "r²SCAN", "starting_structure": "a calculated one from the Open Quantum Materials Database"}, "ground_state": {"method": "r²SCAN", "program": "our DFT code", "energy_above_hull_meV_per_atom": 75, "magnetic_order": "ferromagnetic", "kind_of_order_is_decided_in_this_method": false}, "notes_on_the_results": {"notes": ["Within 1.5 eV of the Fermi level the density of states, per eV and atom and averaged over about 0.1 eV, is highest (1.04) at +0.30 eV. Within 1.5 eV of the Fermi level it is lowest (0.21) at −1.45 eV.", "The remaining notes are on the crystal's structure and ground state.", "The crystal lies 75 meV per atom above another structure of this formula, one from OQMD in space group Cmcm.", "The magnetic order is undecided, since the lowest states are too close to rank with confidence. DFT often gives a metal weak moments that the real one lacks, so this one's may not be real."]}, "run_times": {"this_property": ["Our DFT code, r²SCAN single point with density of states (10 atoms, 392 k-points, 2,160-point k-mesh for the density of states, spin-polarised): 35 s on 16 vCPUs (AMD EPYC)."]}}